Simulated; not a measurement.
{"fragment": "Co(CH2CHCH2)(CO)3", "formula": "CoC6H5O3", "covered_by": "CH3*, 8 in the cell, or 5.4 a nm²", "face": "CoSi₂(111)", "about": "Part of a network of reactions for the thermal atomic layer deposition of CoSi2 on itself. The slab was cut from the crystal at rev-vdW-DF2's lattice (a = 5.349 Å), and is 10.7 Å thick, with its lowest 50% of atoms held and Si outermost. In rev-vdW-DF2 it had the lowest surface energy of 18 endings of 9 low-index faces that aren't polar, each in its smallest cell, at chemical potentials midway between those of the film's equilibria with its two neighbouring solids. In rev-vdW-DF2's tests of this slab with Cl, CO and an adatom, a finer k-mesh than the energies' moved an energy of adsorption by up to 0.02 eV (1.6%), a wider cell (where the site was the same) by 0.01 eV (1.2%), and more held layers by 0.09 eV (7.5%), where the percentages are of those energies' mean size.", "method": "Plane-wave PAW DFT in our DFT code. rev-vdW-DF2 made the structures and vibrations, from starts that learned potentials proposed, and r²SCAN+rVV10, optB88-vdW and RPBE are single points on those structures. optB88-vdW is close kin to rev-vdW-DF2, so their agreement shows little. RPBE has no dispersion, so it binds large fragments too weakly, to the slab and to each other. A star marks what is adsorbed. Energies are electronic, with no zero-point energy unless they say so. PET-MAD ran with D3 dispersion. The slab is Co48Si96, with its lowest 72 atoms held, in a cell of 1.49 nm² by 30 Å, with a dipole correction. Its k-mesh is 2×2 shifted for structures and 3×3 shifted for energies, which are extrapolated from a Gaussian smearing of 0.2 eV. Each energy had a search for lower electronic states. rev-vdW-DF2's also tested for a magnet, and the other methods have spin only where it found one. In a bond or a structure the slab's atoms are marked (s) and the layer's (l), and z is from the slab's highest atom under the layer alone. Atoms count as bonded within 1.22 times the sum of their covalent radii plus 0.1 Å, and hollows of different stacking aren't told apart. Wavenumbers are with the slab held still, so by the reduced mass the stretch of a bond to one of its atoms is too low, by up to about half where that atom is much the lighter. The layer is held still too, so the stretch of a heavy atom's bond to one of its light atoms can be several times too low. The layer's copies are spectators, and whatever the equation names is added to them. Every structure has that same count, which stay whole on the slab but are arranged anew, and its energy is taken against the layer alone, as its own search arranged it, which needn't be the lowest way. What is added can squeeze the spectators into the rest of a small cell, which can cost more than on a wide face at this coverage. Only a metal atom that is added, bare or in a complex, may bond to spectators, and not if one of its ligands is their like. Any other bond to one counts as another species, and so as another step. Whether such a layer would form, or last at a process's temperature, isn't tested here.", "the_layer_alone_in_rev-vdW-DF2": {"copies_by_their_bonds": {"C to 1 Si": 8}, "it_rebuilds_the_face": "It moves atoms of the slab by up to about 0.9 Å."}, "known_errors": ["Against 9 binding energies of H, O and small molecules on Ru, Rh and Ir, derived from measurements, the mean absolute error was 0.33 eV (29% of the mean size) in rev-vdW-DF2, 0.49 (43%) in r²SCAN+rVV10, 0.33 (29%) in optB88-vdW and 0.29 (25%) in RPBE. In rev-vdW-DF2, all of them were too strong. RPBE's error is mostly that of NH₃ and two alkanes, which it binds too weakly or not at all. In rev-vdW-DF2, 7 differences between them of over 0.2 eV (0.61 on average) were 25% off, and 100% had the right sign. So rev-vdW-DF2 missed our pass mark (0.2 eV and 25%, with differences under 50% off and 85% right in sign). Trends between faces are barely tested. No measured case had a halogen, a precursor or a large ligand, or was on Mo or a compound.", "In all 26 whole reactions that were checked against tabulated enthalpies (of metal halides, carbonyls and RuO₄), all four methods put the way from the gaseous precursor to the film too far uphill, by a mean 1.6 to 1.9 eV a molecule (47% to 57% of the mean size). Their spread doesn't show this error, and how it's shared among the steps is unknown.", "That check is of clean faces. Among spectators only two values were checked, water's binding among O on Ru and CO's barrier to burning among O on Rh (with 0.44 of a layer, against the measured 0.5), and the mean absolute error was 0.18 eV (20% of the mean size) in rev-vdW-DF2, 0.33 (37%) in r²SCAN+rVV10, 0.18 (21%) in optB88-vdW and 0.27 (30%) in RPBE. These are too few for a pass.", "A lower arrangement may exist. A fragment that is no step's reactant has seldom had such a start.", "Of 161 random states and tops on covered faces, a search twice as long from another seed found one lower by over 0.1 eV for 29 (18%), by 1.12 eV at most, and only a higher one for 25. It found one for 1 of the 2 that had none.", "In 14 random cases with no spin in the narrower cells, VASP's r²SCAN+rVV10 gave the saddles' heights over their two ends within 0.008 eV of this program's on average (1.0% of their mean size), and 0.04 eV at worst."], "search": "The learned potential PET-MAD relaxed 112 starts, and then 64 changes to the lowest. The starts brought the free molecule down onto the layer or into a hole in it, or took its poses from the clean face, so a lower form may lie behind a barrier. Another learned potential relaxed the lowest again. DFT relaxed 5 of the proposed structures. The given state is from one that was taken from the path of a step.", "reaction": "Co(CH2CHCH2)(CO)3(g) → Co(CH2CHCH2)(CO)3*", "its_energy_eV": {"covered": {"rev-vdW-DF2": -1.7, "r²SCAN+rVV10": -1.83, "optB88-vdW": -1.84, "RPBE": 0.33, "range": "2.17 eV, 152% of their mean size (0.14 eV without RPBE)", "signs": "differ, but only by RPBE's"}, "clean": {"rev-vdW-DF2": -0.56, "r²SCAN+rVV10": -0.62, "optB88-vdW": -0.69, "RPBE": 0.29}}, "rise_from_the_clean_face_eV": {"rev-vdW-DF2": -1.14, "r²SCAN+rVV10": -1.21, "optB88-vdW": -1.15, "RPBE": 0.05, "range": "1.26 eV, 142% of their mean size (0.07 eV without RPBE)", "signs": "differ, but only by RPBE's"}, "in_rev-vdW-DF2": {"bonded": "Co to 1 Co and 1 Si; C to 1 Si; C to 1 Co and 1 Si; O to 1 Si", "bonded_on_the_clean_face": "no bond to the slab", "bonds_to_the_slab_Å": {"Co1–Si(s)": [2.67], "Co1–Co(s)": [2.7], "C2–Si(s)": [1.91], "C10–Co(s)": [1.82], "C10–Si(s)": [2.16], "O11–Si(s)": [1.8]}, "own_bonds_Å": {"Co1–C5": 2.18, "C2–C5": 1.5, "Co1–C7": 2.13, "C5–C7": 1.39, "Co1–C10": 1.82, "C10–O11": 1.3, "Co1–C12": 1.74, "C12–O13": 1.16, "Co1–C14": 1.76, "C14–O15": 1.16}, "bader_charge_e": -1.6, "bader_charges_e": {"Co1": 0.56, "C2": -0.61, "C5": -0.07, "C7": -0.14, "C10": 0.26, "O11": -1.29, "C12": 0.97, "O13": -1.11, "C14": 0.85, "O15": -1.13}, "work_function_eV": {"the_layer_alone": 4.21, "with_it": 4.39}, "to_the_nearest_spectators_Å": ["H3–H(l) 2.07", "H4–H(l) 2.22", "H4–H(l) 2.26"], "structure_Å": "Co1 0.00 0.00 2.36; C2 2.22 2.06 2.05; H3 2.58 3.09 2.21; H4 3.04 1.40 2.36; C5 1.04 1.82 2.96; H6 1.30 1.73 4.01; C7 -0.30 2.09 2.67; H8 -1.01 2.23 3.48; H9 -0.59 2.49 1.70; C10 1.18 -1.04 1.44; O11 1.88 -2.11 1.69; C12 0.68 -0.70 3.80; O13 1.14 -1.20 4.73; C14 -1.65 -0.37 2.84; O15 -2.61 -0.62 3.44; Co(s) 0.89 -0.25 -0.18; Si(s) -1.41 -0.22 0.11; Si(s) 2.02 1.80 0.17; Si(s) 2.01 -2.31 -0.09; H(l) 2.75 5.15 2.38; H(l) 4.13 -0.54 2.26; H(l) 4.89 2.69 2.35"}, "notes": ["Co(CH2CHCH2)(CO)3* is bound differently on the clean face (no bond to the slab), so the two faces' values are of unlike states."], "doubts": ["Some of these results are doubtful; see the notes after them."], "notes_on_the_results": {"doubts": ["Co(CH2CHCH2)(CO)3*, with the layer, moves an atom of the slab by about 0.94 Å, so it doesn't simply lie on the face as that was cut."]}, "run_times": ["a search for a fragment's layers with the learned potential PET-MAD (224 atoms): 6,232 s on 16 vCPUs (AMD EPYC).", "anneals by molecular dynamics, and relaxations with a learned potential, and not DFT (176 atoms): 115 s on one shared H100.", "relaxations with a learned potential, and not DFT, 2 runs (176 to 191 atoms): 1 to 6 s each on one shared H100.", "rev-vdW-DF2 relaxation of a slab in our DFT code, 10 runs (176 to 191 atoms): 101 to 1,164 s each on 16 vCPUs (AMD EPYC, Intel Xeon).", "rev-vdW-DF2 single point on a slab in our DFT code, with a search for lower electronic states, 4 runs (176 to 191 atoms): 54 to 1,195 s each on 16 vCPUs (AMD EPYC, Intel Xeon).", "a search for a fragment's poses with the learned potential PET-MAD (159 atoms): 2,189 s on 16 vCPUs (AMD EPYC).", "a search for a fragment's poses among spectators with the learned potential PET-MAD (191 atoms): 1,992 s on 16 vCPUs (Intel Xeon).", "r²SCAN+rVV10 single point on a slab in our DFT code, with a search for lower electronic states, 2 runs (176 to 191 atoms): 305 to 535 s each on 16 vCPUs (AMD EPYC, Intel Xeon).", "optB88-vdW single point on a slab in our DFT code, with a search for lower electronic states, 2 runs (176 to 191 atoms): 122 to 172 s each on 16 vCPUs (AMD EPYC, Intel Xeon).", "RPBE single point on a slab in our DFT code, with a search for lower electronic states, 2 runs (176 to 191 atoms): 79 to 102 s each on 16 vCPUs (AMD EPYC, Intel Xeon).", "rev-vdW-DF2 force constants of an adsorbate by finite differences in our DFT code, 3 runs (191 atoms): 1,016 to 1,649 s each on 16 vCPUs (AMD EPYC, Intel Xeon)."]}